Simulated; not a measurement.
{"formula": "Ba2NdSbO6", "space_group": "R-3", "property": "band gap", "method": {"name": "HSE06, without phonons or spin–orbit coupling, but for the values that name the coupling", "program": "our DFT code"}, "notes": ["Real 4f levels can lie within the gap, and absorb light below it.", "Coordinates of k are in the reciprocal axes of the conventional cell.", "The remaining notes are on the crystal's structure and ground state.", "Nd is calculated as trivalent, with its 4f electrons held in the core, so their moment and levels are left out. Its PAW file is pslibrary's, regenerated with an added f projector that was set by agreement with VASP.", "The ground state's values with spin–orbit coupling are our DFT code's without it, plus the changes that VASP finds in r²SCAN, since our DFT code can't add it with our PAW files that hold 4f electrons in the core."], "caution": "Some of these results are doubtful; see the notes after them.", "values": {"band_gap_eV": 5.73, "gap_type": "indirect", "valence_top_at": "zone-boundary point k = (0, 0.5, 1)", "conduction_bottom_at": "Γ", "least_direct_gap_eV": 5.81, "least_direct_gap_at": "Γ", "band_gap_with_spin_orbit_eV": 5.73, "least_direct_gap_with_spin_orbit_eV": 5.81}, "structure": {"cell": {"a": 6.087, "c": 14.798}, "sites": [["Ba", "6c", 0, 0, 0.251], ["Nd", "3a", 0, 0, 0], ["Sb", "3b", 0, 0, 0.5], ["O", "18f", 0.0273, 0.4727, 0.2443]], "relaxed_in": "r²SCAN", "starting_structure": "a calculated one from the Materials Project"}, "ground_state": {"method": "r²SCAN", "program": "our DFT code", "energy_above_hull_meV_per_atom": 0, "band_gap_eV": 4.8, "band_gap_with_spin_orbit_eV": 4.8, "magnetic_order_without_4f_moments": "none"}, "notes_on_the_results": {"notes": ["Spin–orbit coupling doesn't change the gap in VASP's r²SCAN on this structure, and so is taken not to change HSE06's. That is only an estimate. The least direct gap with it is estimated in the same way. The coupling can't be added in our DFT code, since our PAW files with 4f electrons in the core are only scalar-relativistic."], "on_the_method": {"known_error": "In our tests on crystals other than halides to which it gave 4 to 6 eV, HSE06 missed 14 measured band gaps by 0.4 eV on average, nearly always too narrow, and 28 edges of absorption by as much, either way."}}, "run_times": {"this_property": ["Our DFT code, HSE06 single point with band energies (10 atoms, 3×3×3 k-mesh, bands at 3 k-points): 29 s on 16 vCPUs (AMD EPYC)."]}}